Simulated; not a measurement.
{"formula": "Sr2RhIr3Ge4", "space_group": "P-4m2", "property": "Mössbauer parameters", "of": {"nucleus": "193Ir"}, "method": {"name": "r²SCAN", "program": "dft", "known_error": "These runs use's own PAW data, which differ from the ground state's."}, "notes": ["Spin–orbit coupling is left out, which can move the gradients at and beside Ir. In our tests it moved some heavy elements' by next to nothing, and Bi's in Bi₂Se₃ by over half."], "values": {"sites": {"Ir1": {"isomer_shift_mm_per_s": -0.28, "quadrupole_splitting_mm_per_s": 1.89, "Vzz_1e21_V_per_m2": 12.2, "asymmetry": 0, "Vzz_axis": "along c"}, "Ir2": {"isomer_shift_mm_per_s": 0.82, "quadrupole_splitting_mm_per_s": -1.8, "Vzz_1e21_V_per_m2": -11.7, "asymmetry": 0.01, "Vzz_axis": "along c (towards a neighbouring Ge)"}}, "mean_isomer_shift_mm_per_s": 0.45}, "structure": {"cell": {"a": 4.294, "c": 10.189}, "sites": [["Sr", "2g", 0, 0.5, 0.2508], ["Rh", "1a", 0, 0, 0], ["Ir", "1b", 0.5, 0.5, 0], ["Ir", "2g", 0, 0.5, 0.6258], ["Ge", "1c", 0.5, 0.5, 0.5], ["Ge", "1d", 0, 0, 0.5], ["Ge", "2g", 0, 0.5, 0.8749]], "relaxed_in": "r²SCAN", "starting_structure": "a calculated one from the Alexandria database"}, "ground_state": {"method": "r²SCAN", "program": "dft", "energy_above_hull_meV_per_atom": 62, "magnetic_order": "none"}, "notes_on_the_results": {"notes": ["The parameters are for atoms at rest. Velocities are for the γ ray of 73 keV. The splitting has the sign of eQVzz, for the ground level's tabulated quadrupole moment Q of +751 mb (Stone, IAEA, INDC(NDS)-0833, 2021). A site's number counts its element's sites in the structure's order.", "By Löwdin's projections in the DFT code, Ir1's d orbitals hold 8.10 electrons, and dxy + dx²−y² − (dxz + dyz)/2 − dz² is −0.23, with z along the axis of Vzz; Ir2's d orbitals hold 8.15 electrons, and dxy + dx²−y² − (dxz + dyz)/2 − dz² is 0.00, with z along the axis of Vzz. These counts move charge from anions to cations, so they compare only between sites with like neighbours, and to about 0.03 electron. A positive imbalance makes Vzz more positive, but uneven p orbitals, which aren't counted, often outweigh it.", "The isomer shift is against Ir metal, from the density at the nucleus by a straight line that is fitted to the measured shifts of 7 sites. So few sites make the known error itself unsure, and five of them are complex ions, which we calculated in salts of our own choice."]}, "run_times": {"this_property": ["r²SCAN single point with electric field gradients (10 atoms, 2,250 k-points): 5.2 min on 4 vCPUs (Intel Xeon).", "r²SCAN single point with electric field gradients on a coarser k-mesh as a check (10 atoms, 968 k-points): 88 s on 4 vCPUs (Intel Xeon).", "r²SCAN single point (10 atoms, 486 k-points): 38 s on 4 vCPUs (AMD EPYC).", "Together these used 29 vCPU-minutes."]}}